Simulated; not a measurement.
{"formula": "CuIrS4", "space_group": "P2_1/c", "property": "Bader charges", "method": {"name": "r²SCAN, with Bader's analysis of the density", "program": "our DFT code", "known_error": "In our tests on over 100 crystals, our DFT code's and VASP's mean charges of an element differed by 0.01 e in the median, and by about 0.3 e at most, in perchlorates, where our DFT code's match a calculation with all the electrons."}, "notes": ["Sites are numbered by element in the order of the structure's list, and are given only where an element's atoms differ by 0.05 e or more.", "A Bader charge is not an oxidation state: in a salt it's usually smaller, and in an alloy it also counts how the atoms share the space.", "Our own script averages the atoms' charges, and gives any maximum of the density on a bond between two like atoms of a non-metal or metalloid to those atoms.", "Electrons between the atoms, as in an electride, count as an atom's unless the density has a maximum there.", "The values leave out spin–orbit coupling.", "The remaining notes are on the crystal's structure and ground state.", "r²SCAN puts Cu's and Ag's filled d levels too high, so such a compound's gap is typically 0.6 to 1.1 eV too narrow, and can close."], "structure": {"cell": {"a": 5.797, "b": 5.716, "c": 5.707, "beta": 91}, "sites": [["Cu", "2a", 0, 0, 0], ["Ir", "2d", 0.5, 0, 0.5], ["S", "4e", 0.1094, 0.1009, 0.3954], ["S", "4e", 0.397, 0.6158, 0.3833]], "relaxed_in": "r²SCAN", "starting_structure": "a calculated one from the Alexandria database"}, "values": {"mean_charges_e": {"Cu": 0.63, "Ir": 0.58, "S": -0.3}, "charges_of_unlike_sites_e": {"S1": -0.33, "S2": -0.27}, "mean_basin_volumes_Å3": {"Cu": 11.0, "Ir": 15.6, "S": 17.0}}, "ground_state": {"method": "r²SCAN", "program": "our DFT code", "energy_above_hull_meV_per_atom": 55, "magnetic_order": "none"}, "run_times": {"this_property": ["Our DFT code, r²SCAN single point with Bader charges (12 atoms, 432 k-points): 16 s on 16 vCPUs (AMD EPYC)."]}}